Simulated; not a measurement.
{"formula": "Ti4V", "space_group": "P-1", "property": "magnetic ground state among collinear orders", "method": {"name": "r²SCAN", "program": "dft", "known_error": "On metals of V to Ni other than oxides and halides in our tests, it told rightly whether a magnet has a net moment or is an antiferromagnet in 82 of 96, made strong magnets' net moments 14% too large on average, and gave moments to 13 of 22 that have no magnetic order. Its competing phases and elements may have used any of our builds. Put on one zero, their energies agreed within 0.13 meV per atom in nine of ten, but about one magnetic run in fifty ended in another state."}, "notes": ["The moments are spins alone, and a site's is that within a sphere whose radius is about 0.4 of its atom's shortest bond.", "A label such as Ti1 counts that element's sites, in the structure's order.", "Plain r²SCAN's moments in the antiferromagnetic metals that we tested were about right where the measured ones are large, but 1 to 2 μB too high where those are about 2 μB or less. Plain r²SCAN also gives moments, small or large, to many metals that have no magnetic order."], "caution": "Some of these results are doubtful; see the notes after them.", "structure": {"cell": {"a": 2.823, "b": 2.898, "c": 11.502, "alpha": 92.94, "beta": 94.01, "gamma": 116.26}, "sites": [["Ti", "2i", 0.121, 0.2609, 0.3981], ["Ti", "2i", 0.3172, 0.4284, 0.8076], ["V", "1a", 0, 0, 0]], "relaxed_in": "r²SCAN", "starting_structure": "a calculated one from the Materials Project"}, "values": {"magnetic_order": "antiferromagnetic", "kind_of_order_is_decided_in_this_method": true, "net_moment_μB_per_formula_unit": 0.0, "site_moments_μB": {"Ti1": [0.28, -0.28], "Ti2": [0.3, -0.3], "V": [1.59, -1.59]}}, "ground_state": {"method": "r²SCAN", "program": "dft", "energy_above_hull_meV_per_atom": 76}, "notes_on_the_results": {"notes": ["By their coarse meshes of k-points, the list's energies can be several meV off.", "The crystal's relaxation began in space group Fmmm with 5 atoms in the primitive cell, and didn't keep that symmetry.", "Spins are parallel out to 2.82 Å, and opposed in all of the V–V pairs at 2.90 Å and in all at 3.02 Å. The spins form alternating (010) layers, 2.6 Å apart.", "This is the lowest state found from 40 collinear starts. The list's distances and energies, per V, are from rougher runs with fewer k-points, on one structure from earlier in the search, far from the final one. With the two compared states relaxed and with the full k-points, this state lies 196 meV per V below parallel spins. The order that is lowest in the list has no final run to set against this one, so the pattern of the opposed spins is in doubt. The list leaves out further states, from −53 up.", "This order ends lower than in the list, after a relaxation that strains the crystal by up to 2.0% and shifts atoms by up to 0.34 Å."]}}